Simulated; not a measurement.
{"material": "amorphous Si₆₄La₃₆ oxide", "family": "silicate glasses and oxynitrides", "design": {"base": "Si", "second": "La", "second_percent": 36, "third": null, "third_percent": 0, "fourth": null, "fourth_percent": 0, "nitrogen": 0}, "nominal_atomic_percent": {"La": 12.77, "O": 64.54, "Si": 22.7}, "method": "One cell of this glass, which learned potentials quenched from the melt and DFT then relaxed. One cell's values scatter about the glass's. Springs kept the hot anions from pairing. So fast a quench leaves more disorder than a real glass has, and the composition may really crystallise or unmix. VASP then calculated the cells in r²SCAN+rVV10 at one k-point, without spin. A cell counts as relaxed if no force is over 0.15 eV/Å. A learned potential proposes how the ions follow a strain or a field, and directions in which it slides are pinned. That can leave one cell's modulus a fifth too high. The moduli are Voigt's averages, an upper bound. Neighbours are counted within 1.32 times the cation's usual distance to its three nearest anions, and their means are over the cations. The mean bond length averages each kind of bond's median. The formation energy is from the elements' crystals and molecules, whose runs had their own cutoff and k-meshes, with no correction. The electrons' responses are plain r²SCAN's. The spectrum is of independent electrons on a finer mesh, with the empty bands raised by HSE06's shift. Tauc's line is fitted where α is 30,000 to 200,000 per cm, and no gap is given where it ends well below the cells' lowest transitions. The index is at 633 nm, from ε∞ in a finite field, with that spectrum's dispersion.", "check_against_measurements": {"summary": "Against measurements on dense films and bulk glasses of oxides and oxynitrides, this method's mean error, and its root-mean-square error in a change, were: density 1% low and 5% (45 cases); Young's modulus 18% low and 21% (29 cases); index 1% high and 3% (34 cases); dielectric constant κ 3% low and 37% (76 cases); Tauc gap 13% low and 23% (31 cases, and 1 with no value). Over amorphous materials of all sorts, they were 1% high and 2% for 50 bond lengths, and 1% high and 13% for 53 coordination numbers. No formation energy or thermal conductivity was compared.", "properties": {"density": {"bar": "met", "least_change_taken_as_resolved": "12%"}, "Young's modulus": {"bar": "missed, with an error in a change of 21% (23% among films), against a bar of 11% and 64% for predicting no change", "least_change_taken_as_resolved": "26%"}, "refractive index": {"bar": "missed, with an error in a change of 4.1% among films, against a bar of 3.5% and 19% for predicting no change", "least_change_taken_as_resolved": "7%"}, "dielectric constant κ": {"bar": "missed, with an error in a change of 37% (45% among films), against a bar of 15% and 90% for predicting no change", "least_change_taken_as_resolved": "57%"}, "Tauc gap": {"bar": "missed, with an error in a change of 23%, against a bar of 9% and 39% for predicting no change", "least_change_taken_as_resolved": "26%"}, "mean bond length": {"bar": "missed, with an error in a change of 2.7% among films, against a bar of 2% and 22% for predicting no change", "least_change_taken_as_resolved": "4%"}, "mean coordination number": {"bar": "missed, with an error in a change of 13% (15% among films), against a bar of 10% and 69% for predicting no change", "least_change_taken_as_resolved": "17%"}}}, "known_limit": "In the comparison with measurements, five of nine films with much La or Zr had a calculated κ of 1.6 to 1.8 times the measured one, though two of LaLuO₃ had a third too little. So a rise in κ that comes from adding either may not be real.", "atoms_in_the_cell": {"La": 12, "O": 64, "Si": 23}, "density_g_per_cm3": 3.893, "youngs_modulus_gpa": 80.315, "mean_coordination": 5.057, "mean_bond_length_angstrom": 2.045, "formation_energy_ev_per_atom": -3.293, "bulk_modulus_gpa": 57.99, "shear_modulus_gpa": 31.641, "failures": [], "structure_from_the_learned_potential": {"cubic_cell_side_angstrom": 11.247, "positions_angstrom": {"La": [[4.512, 6.434, 5.494], [6.89, 9.87, 4.389], [10.651, 4.809, 3.0], [1.816, 3.952, 7.271], [10.648, 0.865, 7.272], [8.645, 7.368, 6.423], [3.467, 5.8, 1.364], [2.861, 10.842, 5.837], [0.163, 2.957, 10.791], [2.9, 9.04, 9.442], [5.43, 2.792, 9.89], [6.092, 9.6, 0.389]], "O": [[0.123, 7.895, 6.091], [1.254, 4.8, 9.557], [2.674, 11.144, 8.293], [7.846, 1.247, 0.3], [4.629, 3.313, 2.693], [2.664, 6.868, 10.582], [4.346, 1.221, 5.955], [9.961, 1.186, 9.881], [11.041, 1.626, 4.219], [0.356, 8.835, 3.686], [2.573, 8.708, 6.969], [6.246, 6.265, 9.303], [9.592, 10.026, 7.785], [4.731, 4.732, 10.891], [5.098, 0.76, 10.869], [11.169, 2.45, 1.807], [6.882, 7.353, 4.501], [1.521, 1.852, 6.103], [3.655, 7.226, 3.37], [2.406, 2.108, 3.673], [5.267, 9.159, 2.467], [7.214, 4.647, 11.029], [6.031, 2.676, 7.379], [9.987, 6.027, 7.555], [9.333, 9.103, 4.958], [9.22, 0.821, 2.54], [10.699, 3.449, 7.483], [5.622, 6.976, 0.563], [2.687, 9.791, 3.139], [7.678, 2.238, 9.164], [1.03, 1.947, 8.779], [10.15, 7.315, 1.86], [9.75, 4.469, 0.843], [4.521, 9.209, 4.895], [5.149, 8.704, 9.313], [2.248, 6.184, 6.402], [8.489, 1.507, 6.738], [8.87, 5.63, 4.438], [6.142, 2.649, 4.807], [4.164, 4.011, 6.036], [5.947, 7.29, 7.028], [6.753, 0.068, 2.427], [3.576, 1.085, 1.738], [7.84, 6.379, 2.157], [8.666, 6.711, 11.014], [2.475, 3.576, 1.352], [3.56, 10.054, 0.226], [7.135, 10.054, 6.727], [7.685, 10.902, 9.431], [7.667, 8.413, 8.638], [8.149, 4.135, 7.403], [9.514, 4.464, 9.623], [0.409, 10.506, 5.702], [0.489, 11.123, 2.321], [6.31, 4.963, 3.656], [2.462, 1.102, 10.658], [1.164, 7.316, 8.526], [1.129, 6.125, 1.908], [0.861, 4.02, 4.683], [3.51, 2.501, 8.625], [7.267, 2.708, 2.43], [1.079, 8.765, 1.223], [0.113, 6.934, 10.827], [8.1, 8.917, 1.228]], "Si": [[1.296, 6.364, 9.862], [4.02, 8.814, 3.388], [1.492, 7.511, 6.914], [0.352, 7.303, 1.137], [7.512, 6.103, 3.7], [7.752, 1.197, 1.942], [1.155, 2.445, 4.653], [8.395, 1.013, 10.03], [10.935, 9.192, 5.133], [1.159, 9.673, 2.577], [8.025, 9.97, 8.072], [3.667, 0.405, 0.286], [6.171, 7.711, 8.559], [8.801, 5.084, 10.954], [6.112, 3.355, 3.374], [8.639, 7.444, 1.228], [5.985, 5.778, 10.824], [7.66, 2.585, 7.515], [3.201, 2.542, 2.326], [9.646, 4.54, 7.961], [5.039, 2.642, 6.038], [10.793, 1.164, 2.673], [2.48, 1.319, 9.016]]}}, "structure_relaxed_by_dft": {"cubic_cell_side_angstrom": 11.249, "positions_angstrom": {"La": [[4.502, 6.442, 5.496], [6.89, 9.885, 4.393], [10.662, 4.806, 3.028], [1.819, 3.936, 7.264], [10.648, 0.87, 7.261], [8.657, 7.377, 6.434], [3.469, 5.79, 1.357], [2.868, 10.831, 5.843], [0.177, 2.958, 10.79], [2.906, 9.034, 9.442], [5.414, 2.782, 9.886], [6.093, 9.613, 0.385]], "O": [[0.113, 7.899, 6.099], [1.26, 4.794, 9.539], [2.683, 11.137, 8.296], [7.82, 1.24, 0.306], [4.621, 3.332, 2.702], [2.656, 6.87, 10.585], [4.359, 1.216, 5.944], [9.957, 1.198, 9.896], [11.048, 1.607, 4.213], [0.362, 8.839, 3.691], [2.573, 8.696, 6.976], [6.279, 6.268, 9.315], [9.6, 10.029, 7.786], [4.738, 4.726, 10.871], [5.098, 0.739, 10.86], [11.184, 2.446, 1.804], [6.884, 7.366, 4.527], [1.531, 1.829, 6.101], [3.662, 7.228, 3.363], [2.408, 2.099, 3.663], [5.275, 9.171, 2.464], [7.224, 4.641, 11.049], [6.026, 2.683, 7.382], [9.998, 6.032, 7.554], [9.332, 9.115, 4.962], [9.219, 0.831, 2.532], [10.7, 3.445, 7.48], [5.616, 6.968, 0.566], [2.69, 9.791, 3.127], [7.669, 2.244, 9.171], [1.025, 1.933, 8.773], [10.145, 7.325, 1.864], [9.762, 4.467, 0.857], [4.514, 9.212, 4.895], [5.163, 8.705, 9.333], [2.226, 6.173, 6.399], [8.488, 1.514, 6.751], [8.872, 5.643, 4.428], [6.15, 2.668, 4.81], [4.155, 4.015, 6.036], [5.918, 7.286, 7.042], [6.744, 0.093, 2.464], [3.592, 1.082, 1.736], [7.815, 6.436, 2.157], [8.673, 6.71, 11.01], [2.481, 3.572, 1.335], [3.54, 10.049, 0.227], [7.134, 10.057, 6.737], [7.689, 10.906, 9.436], [7.678, 8.412, 8.634], [8.149, 4.146, 7.408], [9.523, 4.465, 9.626], [0.415, 10.509, 5.706], [0.484, 11.113, 2.3], [6.311, 4.982, 3.65], [2.466, 1.115, 10.659], [1.148, 7.317, 8.532], [1.128, 6.116, 1.922], [0.863, 4.0, 4.696], [3.509, 2.498, 8.61], [7.266, 2.728, 2.425], [1.081, 8.749, 1.218], [0.101, 6.889, 10.838], [8.116, 8.947, 1.182]], "Si": [[1.29, 6.36, 9.861], [4.024, 8.82, 3.382], [1.48, 7.506, 6.923], [0.347, 7.29, 1.141], [7.508, 6.127, 3.698], [7.745, 1.211, 1.949], [1.162, 2.423, 4.648], [8.388, 1.022, 10.042], [10.938, 9.196, 5.134], [1.159, 9.667, 2.568], [8.031, 9.975, 8.079], [3.663, 0.398, 0.284], [6.179, 7.71, 8.567], [8.813, 5.081, 10.965], [6.11, 3.373, 3.373], [8.643, 7.465, 1.213], [5.999, 5.771, 10.83], [7.653, 2.597, 7.523], [3.207, 2.54, 2.319], [9.651, 4.543, 7.966], [5.039, 2.646, 6.038], [10.796, 1.157, 2.66], [2.481, 1.315, 9.012]]}}, "run_times": ["melt and quench on the learned potential PET-MAD-S 1.6 (with VASP's single points, to correct its pressure), 6 runs (96 to 104 atoms): 4,577 to 7,259 s each on 4 vCPUs (AMD EPYC, Intel Xeon).", "r²SCAN+rVV10 relaxation in VASP, 6 runs (96 to 104 atoms): 460 to 3,489 s each on 16 vCPUs (AMD EPYC).", "r²SCAN response to a field in VASP, 4 runs (96 to 104 atoms): 1,430 to 2,830 s each on 16 vCPUs (AMD EPYC, Intel Xeon).", "r²SCAN+rVV10 force constants in VASP, 4 runs (96 to 104 atoms): 503 to 988 s each on 16 vCPUs (AMD EPYC, Intel Xeon).", "r²SCAN+rVV10 elastic constants in VASP, 6 runs (96 to 104 atoms): 940 to 1,733 s each on 16 vCPUs (AMD EPYC, Intel Xeon).", "HSE06 levels in VASP, 4 runs (96 to 104 atoms): 226 to 469 s each on 16 vCPUs (AMD EPYC).", "r²SCAN optical spectrum in VASP, 4 runs (96 to 104 atoms): 594 to 1,146 s each on 16 vCPUs (AMD EPYC, Intel Xeon).", "r²SCAN response to a field in VASP (again, by damped steps, as the Born charges had missed their sum rule) (96 atoms): 2,952 s on 16 vCPUs (AMD EPYC)."]}